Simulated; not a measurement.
{"formula": "CdGeN2", "space_group": "Pna2_1", "property": "point defect", "of": {"defect": "Fe on Ge's site"}, "method": {"name": "HSE06 supercell at one k-point, with the atoms held where r²SCAN left them after a search in PBEsol, and corrected for its size", "program": "VASP 6.6.1, with our DFT code for the band gap and the permittivities, and pydefect 0.10.1 for the correction", "known_error": "Twelve levels of V to Ni in five semiconductors, none an oxide or halide, lay 0.2 eV too near the valence band on average and up to 0.75."}, "notes": ["Charges from +4 to −4 were calculated, in a supercell of 64 atoms whose images lie 10.4 Å apart. There, at one mean-value k-point, away from Γ, VASP relaxed 42 defect structures with PBEsol, and then, with r²SCAN, the best at each charge that the defect held. A relaxation stops, often at its first step in the second functional, once it is predicted to gain under 4 meV more in the first or 8 meV in the second, and that gain is counted. One that runs out of steps may have up to 50 meV left. The size correction (after Kumagai and Oba) uses a static permittivity of 10.8 to 11.9 by axis.", "Where Fe has a partly filled d or f shell, its levels are less sure, since its structures and spins come from semilocal functionals, and a hybrid too can misplace such a shell.", "Only the nearest neighbours are listed, so longer bonds may be left out.", "The remaining notes are on the crystal's structure and ground state.", "The gap in r²SCAN is typically 20 to 30% too narrow, by our tests."], "caution": "Some of these results are doubtful; see the notes after them.", "structure": {"cell": {"a": 5.613, "b": 6.891, "c": 5.425}, "sites": [["Cd", "4a", 0.0789, 0.1236, 0], ["Ge", "4a", 0.0662, 0.6254, 0.0033], ["N", "4a", 0.0475, 0.5928, 0.3435], ["N", "4a", 0.1143, 0.1576, 0.4151]], "relaxed_in": "r²SCAN", "starting_structure": "a calculated one from the Materials Project"}, "values": {"host_band_gap_eV": 2.27, "stable_charges": [2, 1, 0, -1], "transition_levels": [{"charges": "+2/+1", "above_valence_band_eV": 0.41, "below_conduction_band_eV": 1.85}, {"charges": "+1/0", "above_valence_band_eV": 0.53, "below_conduction_band_eV": 1.73}, {"charges": "0/-1", "above_valence_band_eV": 1.1, "below_conduction_band_eV": 1.16}]}, "ground_state": {"method": "r²SCAN", "program": "our DFT code", "energy_above_hull_meV_per_atom": 0, "magnetic_order": "none"}, "notes_on_the_results": {"notes": ["VASP then ran HSE06 on six of the defect's structures and on the perfect cell, with the atoms held. Those are the states that were stable in r²SCAN or might become so, with any other spin that lay lowest in PBEsol but that neither of the two could hold, and the hybrid hasn't tested any other charge. The valence-band top is the perfect cell's highest level, moved by r²SCAN's step from its k-point to the true top, and the gap of 2.3 eV is HSE06's by our DFT code.", "As the Fermi level rises through the gap, the defect's charge goes from +2 to +1, then 0, then −1. (+2/+1) lies 0.41 eV above the valence-band top and 1.85 eV below the conduction-band bottom. (+1/0) lies 0.53 eV above the valence-band top and 1.73 eV below the conduction-band bottom. (0/−1) lies 1.10 eV above the valence-band top and 1.16 eV below the conduction-band bottom.", "Counting from the valence-band top, the study from r²SCAN's energies, in the same gap, has (+2/+1) at 0.85 eV; (+1/0) at 1.27 eV; (0/−1) at 1.66 eV.", "At a charge of −1, with five unpaired electrons and 86% of the atoms' spin on one Fe, it has 4 N at 1.92 to 1.94 Å, where Ge had 4 N at 1.86 Å. At a charge of 0, with four unpaired electrons and 88% of the atoms' spin on one Fe, it has 4 N at 1.86 to 1.89 Å, where Ge had 4 N at 1.86 Å. At a charge of +1, with one unpaired electron and 85% of the atoms' spin on one Fe, it has 4 N at 1.78 Å, where Ge had 4 N at 1.86 Å. At a charge of +2, with two unpaired electrons and 84% of the atoms' spin on one Fe, it has 4 N at 1.76 Å, where Ge had 4 N at 1.86 Å.", "In HSE06 some of the charge is in a band at a charge of +4, so that state is left out.", "In r²SCAN another spin lay about as low at a charge of +1. The hybrid may not have been run with that spin, so such a charge may be more stable than it seems here.", "The charge +1 is stable by only 0.06 eV, which is within this method's error, so it may not be stable at all."]}, "run_times": {"this_property": ["Our DFT code, r²SCAN single point (16 atoms, 48 k-points): 8 s on 4 vCPUs (Intel Xeon 6975P-C).", "Our DFT code, HSE06 single point with band energies (16 atoms, 90 k-points, bands at 1 k-point): 1.9 min on 16 vCPUs (AMD EPYC).", "Our DFT code, r²SCAN single point with band energies (16 atoms, 108 k-points, bands at 4 k-points): 14 s on 4 vCPUs (AMD EPYC 9R45).", "Our DFT code, r²SCAN DFPT Γ-point phonons, permittivity and Born charges with their ground state (16 atoms, 120 k-points, further k-points of its own for the field's response): 9 s on one H100 GPU.", "pydefect, finite-size charge corrections, 52 runs: 2 to 3 s each on 4 vCPUs (AMD EPYC), summing to 1.8 min.", "Its runs, timed or not, include those on the perfect crystal, and the semilocal search for the defect's structures."]}}